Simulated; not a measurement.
{"material": "amorphous SiO₂/largely crystalline HfO₂ with an oxide layer of Pm", "family": "dipole layers between amorphous silica and largely crystalline hafnia", "design": {"dopant": "Pm", "codopant": null, "share": 50}, "added_cations_1e14_per_cm2": {"Pm": 7.26}, "method": "Learned potentials made this structure. NEP89 quenched the two films, and PET-MAD relaxed them, and then, with every mass set to 25 u, melted the middle of the stack at 5000 K, held it at 3200 K for 4.5 ps, cooled it to 1400 K in 9 ps and then to 100 K, and relaxed it. r²SCAN in our DFT code at 500 eV (PAW, Γ point, dipole correction) then relaxed it for up to 12 steps, towards 0.12 eV/Å. Atoms tagged 0 stayed where the potentials put them, and those tagged 2 moved as one body. The undoped stacks' and crystalline oxides' values were calculated beforehand in our DFT code, with the same PAW files. A threshold shift is the vacuum step of a blank, which is the same stack with a layer of HfO₂, less this stack's. The learned potential is poor for open 4f shells, so it melted La in place of Pm, and only the DFT relaxation tells the two apart. There Pm is trivalent, with its 4f electrons held in the core, so their levels are left out of the gap.", "check_against_measurements": "This method missed its check: for six elements, differences between mean shifts were 0.32 V off, where 0.25 was allowed and predicting no change gives 0.44. That supports a large change's direction, and not its size. The other quantities are unchecked. No measured shift was compared for Pm.", "limits": "There is no silicon channel, gate metal or fixed charge, and the layer was put at the interface by hand. The potentials have no explicit long-range electrostatics. PET-MAD's energies favour large dipoles more than r²SCAN's do, so it probably exaggerates differences between layers. The slab's free faces can set its gap. The melt's height is fixed by an assumed volume for each oxide, which the added thickness mostly repeats.", "note": "This is one small glass. Its step scatters from glass to glass by 0.6 to 1.2 V, depending on the layer, so only the mean of many is a prediction. A state's shares are as our DFT code divides it among the atoms, and another division would give other shares.", "caution": "Some of these results are doubtful; see the notes after them.", "zero_of_the_shifts": "The blank only adds HfO₂ to HfO₂, which should shift nothing, yet its vacuum step lies 0.26 ± 0.05 V from that of the stack with no layer, for an unknown cause. So the zero of these shifts is unsure by about that much, and those from the blank were mostly more negative than the measured ones.", "threshold_shift_of_all_cells_V": {"mean": -0.532, "standard_error": 0.08, "cells": 127, "mean_from_the_stack_with_no_layer": -0.267}, "r2SCAN": {"vacuum_step_hafnia_less_silica_eV": -0.599, "slab_gap_eV": 4.123, "highest_filled_state_shares": {"Si": 0.0, "O": 0.95, "Hf": 0.05, "Pm": 0.0}, "lowest_empty_state_shares": {"Si": 0.03, "O": 0.55, "Hf": 0.29, "Pm": 0.14}, "threshold_shift_V": -0.668, "largest_force_left_eV_per_angstrom": 0.091, "dopants": {"Pm": {"effective_coordination_number": 5.22, "oxygen_bond_angstrom": 2.377, "share_of_its_oxygens_on_Si": 0.44, "share_of_its_oxygens_on_Hf": 0.62}}, "Si_O_Si_bridges": 40, "oxygens_on_one_Si": 16, "O_O_bonds": 0}, "structure_from_the_learned_potentials": {"cell_angstrom": [10.5, 10.5, 29.0], "elements": "Si O Si O O O O O O Si O O Si O O O Si O O O Si O O O Si O O O O O Si O Si Si Si Si Si Si O O O O O Si Si O O O Si O O Si O Si Si O O Si O Si O O O O Si O O O O O Si O O O O Hf O O O O Hf O O Hf O Hf Hf O O O O O Hf O Hf O Hf O Hf Hf Hf O Hf O Hf O Hf O Hf O O Hf O O Hf O Hf O O O O O O Hf Hf Hf Hf O O O O Hf O O O O O O O O O Hf O O O O Pm O Pm Pm O O O O O O Pm O O O Pm Pm Pm Pm", "tags": "11010110011110111000000011111010111100011100100100101001100110111001000112222112122212121111211211121212221122211211221112111221122222221111221211111111111111111111", "positions_angstrom": [[8.887, 4.524, 12.985], [7.894, 4.202, 11.709], [9.562, 9.841, 6.294], [0.004, 0.537, 10.331], [8.583, 8.67, 5.686], [0.023, 4.32, 12.592], [8.517, 3.541, 14.198], [3.155, 3.699, 7.849], [9.185, 4.072, 5.589], [3.858, 5.575, 11.294], [2.524, 0.442, 9.726], [10.055, 8.316, 11.538], [8.071, 8.033, 9.358], [2.905, 9.26, 7.581], [3.956, 8.829, 9.99], [6.095, 3.076, 10.06], [2.666, 9.382, 9.183], [1.441, 1.63, 7.284], [7.373, 2.01, 5.768], [2.531, 6.176, 7.299], [7.741, 3.559, 6.22], [5.068, 5.57, 7.578], [2.299, 7.861, 5.358], [6.284, 1.317, 8.04], [1.376, 1.394, 10.429], [1.35, 2.794, 9.593], [9.572, 7.446, 9.108], [5.276, 4.933, 11.676], [8.684, 0.279, 12.135], [8.574, 0.166, 7.31], [8.881, 0.433, 10.552], [7.752, 3.458, 7.876], [3.92, 8.637, 11.626], [7.097, 2.422, 8.955], [1.572, 10.35, 16.436], [6.357, 3.712, 11.558], [7.122, 0.737, 6.783], [2.515, 6.272, 5.681], [0.587, 4.054, 7.304], [2.695, 9.456, 12.282], [5.905, 2.724, 12.75], [3.563, 5.56, 9.712], [2.121, 0.061, 5.38], [1.067, 1.28, 5.716], [1.553, 6.51, 14.886], [4.037, 5.784, 5.204], [10.129, 0.573, 5.381], [1.408, 8.485, 9.622], [3.575, 5.255, 8.133], [0.416, 9.106, 6.805], [0.052, 6.551, 15.644], [7.108, 8.424, 6.384], [0.765, 6.146, 10.704], [5.492, 5.781, 6.018], [1.964, 9.177, 6.255], [8.191, 9.614, 9.881], [5.233, 9.42, 12.191], [1.657, 3.068, 8.021], [7.347, 8.009, 7.944], [1.094, 5.476, 12.122], [7.268, 7.286, 10.501], [6.373, 9.893, 6.225], [3.89, 7.053, 11.926], [2.594, 4.779, 12.03], [0.2, 7.617, 10.251], [0.985, 2.749, 5.006], [1.237, 5.369, 5.133], [8.263, 1.74, 9.833], [6.233, 7.219, 5.752], [6.572, 4.59, 5.692], [0.334, 4.105, 5.704], [2.653, 7.578, 15.23], [9.656, 9.075, 19.423], [2.308, 8.248, 22.173], [0.546, 3.314, 23.988], [4.057, 7.134, 22.46], [5.803, 5.727, 21.974], [2.148, 9.229, 19.463], [9.374, 1.393, 17.96], [7.562, 0.507, 23.925], [7.82, 8.31, 18.573], [4.053, 3.318, 23.986], [0.552, 0.505, 23.931], [4.051, 1.883, 22.462], [9.378, 6.685, 18.283], [0.557, 7.131, 22.466], [0.501, 2.597, 18.223], [7.549, 3.317, 23.984], [9.083, 8.949, 14.197], [1.166, 6.594, 13.295], [0.615, 6.569, 20.269], [6.249, 2.245, 16.6], [9.3, 4.467, 23.561], [7.616, 7.079, 20.315], [5.718, 6.081, 19.714], [2.296, 0.47, 21.976], [9.093, 0.535, 19.748], [7.183, 4.634, 19.604], [9.75, 5.139, 16.864], [2.299, 4.466, 23.561], [2.641, 0.633, 19.582], [5.801, 2.998, 22.166], [0.806, 8.07, 18.667], [4.05, 5.758, 23.928], [0.547, 1.88, 22.459], [4.064, 8.566, 23.988], [8.967, 5.503, 19.943], [4.397, 4.768, 18.877], [5.802, 4.468, 23.555], [7.557, 8.567, 23.986], [5.808, 8.25, 22.165], [2.429, 5.544, 19.879], [0.594, 1.515, 20.088], [9.3, 5.727, 21.981], [3.306, 4.796, 17.029], [2.131, 6.45, 18.069], [9.31, 9.719, 23.557], [9.311, 8.248, 22.173], [3.924, 1.927, 20.42], [0.255, 3.442, 16.387], [7.448, 10.248, 18.635], [0.562, 8.563, 23.994], [9.734, 4.148, 18.706], [8.418, 7.279, 15.031], [4.46, 1.088, 16.251], [7.553, 1.883, 22.455], [5.81, 9.716, 23.556], [7.704, 1.815, 20.371], [4.266, 0.75, 18.248], [5.805, 0.474, 21.974], [7.548, 5.759, 23.933], [7.557, 7.134, 22.46], [4.054, 0.507, 23.93], [2.298, 2.995, 22.176], [9.306, 0.473, 21.97], [2.294, 5.722, 21.978], [5.98, 7.437, 18.277], [2.116, 5.025, 15.278], [3.951, 6.826, 20.382], [8.004, 5.436, 16.153], [0.551, 5.756, 23.938], [2.309, 9.716, 23.562], [3.437, 2.96, 16.427], [9.3, 3.001, 22.168], [1.762, 1.631, 11.991], [1.676, 0.984, 17.686], [7.456, 8.568, 12.313], [5.848, 10.236, 15.673], [7.986, 0.325, 16.195], [1.676, 2.787, 14.477], [0.851, 0.612, 15.176], [8.683, 6.084, 13.364], [6.56, 7.486, 14.423], [0.69, 9.111, 16.956], [3.703, 1.596, 14.305], [4.864, 5.522, 16.127], [6.356, 3.994, 15.067], [1.978, 3.873, 18.83], [8.056, 8.509, 16.643], [3.118, 10.012, 16.117], [4.84, 8.03, 15.927], [4.207, 1.082, 12.252], [0.426, 9.815, 13.004], [5.83, 2.38, 19.207]]}, "structure_after_r2SCAN": {"cell_angstrom": [10.5, 10.5, 29.0], "elements": "Si O Si O O O O O O Si O O Si O O O Si O O O Si O O O Si O O O O O Si O Si Si Si Si Si Si O O O O O Si Si O O O Si O O Si O Si Si O O Si O Si O O O O Si O O O O O Si O O O O Hf O O O O Hf O O Hf O Hf Hf O O O O O Hf O Hf O Hf O Hf Hf Hf O Hf O Hf O Hf O Hf O O Hf O O Hf O Hf O O O O O O Hf Hf Hf Hf O O O O Hf O O O O O O O O O Hf O O O O Pm O Pm Pm O O O O O O Pm O O O Pm Pm Pm Pm", "tags": "11010110011110111000000011111010111100011100100100101001100110111001000112222112122212121111211211121212221122211211221112111221122222221111221211111111111111111111", "positions_angstrom": [[8.984, 4.423, 12.831], [7.941, 4.12, 11.587], [9.562, 9.841, 6.294], [0.054, 0.552, 10.458], [8.583, 8.67, 5.686], [0.108, 4.209, 12.429], [8.613, 3.429, 14.029], [3.155, 3.699, 7.849], [9.185, 4.072, 5.589], [3.926, 5.576, 11.266], [2.548, 0.437, 9.712], [10.056, 8.272, 11.527], [8.074, 8.027, 9.365], [2.905, 9.26, 7.581], [3.956, 8.786, 9.957], [6.086, 2.998, 10.052], [2.666, 9.366, 9.182], [1.441, 1.63, 7.284], [7.373, 2.01, 5.768], [2.531, 6.176, 7.299], [7.741, 3.559, 6.22], [5.068, 5.57, 7.578], [2.299, 7.861, 5.358], [6.284, 1.317, 8.04], [1.44, 1.406, 10.446], [1.356, 2.788, 9.594], [9.56, 7.404, 9.105], [5.35, 4.933, 11.6], [8.665, 0.249, 12.126], [8.574, 0.166, 7.31], [8.907, 0.43, 10.548], [7.752, 3.458, 7.876], [3.955, 8.624, 11.597], [7.117, 2.406, 8.949], [1.717, 10.071, 16.246], [6.384, 3.684, 11.522], [7.122, 0.737, 6.783], [2.515, 6.272, 5.681], [0.587, 4.054, 7.304], [2.722, 9.446, 12.234], [5.918, 2.707, 12.723], [3.591, 5.6, 9.692], [2.121, 0.061, 5.38], [1.067, 1.28, 5.716], [1.695, 6.296, 14.783], [4.037, 5.784, 5.204], [10.129, 0.573, 5.381], [1.377, 8.508, 9.603], [3.575, 5.255, 8.133], [0.416, 9.106, 6.805], [0.193, 6.352, 15.534], [7.108, 8.424, 6.384], [0.821, 6.124, 10.642], [5.492, 5.781, 6.018], [1.964, 9.177, 6.255], [8.257, 9.616, 9.849], [5.289, 9.438, 12.104], [1.657, 3.068, 8.021], [7.347, 8.009, 7.944], [1.168, 5.399, 12.035], [7.254, 7.339, 10.527], [6.373, 9.893, 6.225], [3.958, 7.046, 11.925], [2.676, 4.731, 11.941], [0.203, 7.583, 10.235], [0.985, 2.749, 5.006], [1.237, 5.369, 5.133], [8.312, 1.728, 9.799], [6.233, 7.219, 5.752], [6.572, 4.59, 5.692], [0.334, 4.105, 5.704], [2.881, 7.228, 15.229], [9.757, 8.792, 19.221], [2.378, 7.918, 21.97], [0.615, 2.985, 23.785], [4.127, 6.805, 22.257], [5.872, 5.398, 21.771], [2.256, 8.958, 19.234], [9.46, 1.082, 17.746], [7.631, 0.178, 23.722], [7.915, 8.006, 18.418], [4.123, 2.989, 23.784], [0.621, 0.176, 23.728], [4.12, 1.554, 22.259], [9.448, 6.381, 18.114], [0.627, 6.802, 22.264], [0.576, 2.314, 18.004], [7.618, 2.988, 23.781], [9.158, 8.918, 14.132], [1.27, 6.508, 13.217], [0.702, 6.282, 20.077], [6.388, 1.996, 16.488], [9.369, 4.138, 23.358], [7.672, 6.753, 20.116], [5.786, 5.788, 19.489], [2.365, 0.141, 21.774], [9.172, 0.251, 19.557], [7.232, 4.318, 19.386], [9.854, 4.886, 16.654], [2.369, 4.137, 23.359], [2.723, 0.373, 19.391], [5.87, 2.669, 21.964], [0.913, 7.793, 18.469], [4.119, 5.429, 23.725], [0.617, 1.551, 22.256], [4.133, 8.237, 23.785], [9.026, 5.176, 19.735], [4.508, 4.449, 18.63], [5.872, 4.139, 23.353], [7.626, 8.238, 23.783], [5.877, 7.921, 21.962], [2.483, 5.21, 19.682], [0.657, 1.214, 19.889], [9.37, 5.398, 21.778], [3.446, 4.588, 16.788], [2.175, 6.106, 17.875], [9.38, 9.39, 23.354], [9.38, 7.919, 21.97], [4.013, 1.657, 20.237], [0.358, 3.171, 16.178], [7.532, 9.939, 18.468], [0.631, 8.234, 23.791], [9.8, 3.851, 18.481], [8.571, 7.13, 14.839], [4.596, 0.824, 16.107], [7.622, 1.554, 22.252], [5.88, 9.387, 23.354], [7.75, 1.508, 20.159], [4.367, 0.552, 18.084], [5.874, 0.145, 21.771], [7.618, 5.43, 23.731], [7.626, 6.804, 22.258], [4.123, 0.178, 23.727], [2.368, 2.666, 21.973], [9.375, 0.144, 21.767], [2.363, 5.393, 21.775], [6.054, 7.155, 18.038], [2.191, 4.76, 15.06], [4.023, 6.488, 20.17], [8.113, 5.257, 15.939], [0.621, 5.426, 23.736], [2.378, 9.387, 23.359], [3.482, 2.725, 16.242], [9.369, 2.672, 21.965], [1.9, 1.637, 11.992], [1.774, 0.704, 17.487], [7.496, 8.617, 12.297], [5.968, 9.945, 15.607], [8.078, -0.015, 16.164], [1.875, 2.547, 14.417], [1.041, 0.358, 14.966], [8.844, 5.991, 13.184], [6.719, 7.436, 14.236], [0.822, 8.833, 16.752], [3.845, 1.349, 14.196], [5.023, 5.256, 15.878], [6.542, 3.714, 15.009], [2.05, 3.523, 18.702], [8.213, 8.232, 16.517], [3.274, 9.731, 15.976], [5.026, 7.766, 15.786], [4.265, 1.014, 12.159], [0.409, 9.822, 12.87], [5.882, 2.149, 19.055]]}, "notes_on_the_results": {"known_limit": "Where our DFT code holds a lanthanide's 4f shell in the core, it uses pslibrary's PAW files with an added f projector. That projector was set by agreement with VASP, so a repeat in VASP isn't wholly independent. "}, "run_times": ["melt and quench of 2 cells with the learned potential PET-MAD, 64 runs (164 atoms): 2,072 to 5,028 s each on 4 vCPUs (AMD EPYC, Intel Xeon).", "r²SCAN relaxation in our DFT code, 128 runs (164 atoms): 156 to 1,005 s each on 16 vCPUs (AMD EPYC, Intel Xeon).", "HSE06 single point in our DFT code, 4 runs (164 atoms): 430 to 716 s each on 16 vCPUs (AMD EPYC, Intel Xeon)."]}